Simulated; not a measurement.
{"formula": "TiMnSi", "space_group": "Pnma", "property": "relaxed structure and formation energy", "method": {"name": "r²SCAN", "program": "dft", "known_error": "On magnetic metals in our tests, it missed measured formation enthalpies by 0.08 eV per atom and volumes by 2% on average. Its competing phases and elements may have used any of our builds. Put on one zero, their energies agreed within 0.13 meV per atom in nine of ten, but about one magnetic run in fifty ended in another state."}, "notes": ["A learned potential took the relaxation's first steps, and DFT finished it. No distortion of lower symmetry was looked for, except any that an order of spins or orbitals brings, so the crystal may be unstable against one.", "The hull is built from a list of measured and predicted phases of these elements, in the same method. Most of those were relaxed by a learned potential and then loosely by DFT, which in a few left the potential's cell as it was.", "In our tests the cohesive energies of 22 transition metals missed by 0.4 eV per atom on average, and a compound carries its elements' errors in proportion.", "The formation energy is relative to ω-Ti (lower in r²SCAN than its usual form), antiferromagnetic δ-Mn (lower in r²SCAN than its usual form) and diamond Si.", "r²SCAN can give a metal moments that are too large, or that the real one lacks, and can choose the wrong order."], "caution": "Some of these results are doubtful; see the notes after them.", "structure": {"cell": {"a": 6.188, "b": 3.689, "c": 7.439}, "sites": [["Ti", "4c", 0.0309, 0.25, 0.1779], ["Mn", "4c", 0.146, 0.25, 0.5591], ["Si", "4c", 0.2604, 0.25, 0.869]], "relaxed_in": "r²SCAN", "before_relaxation": {"source": "a calculated one from the Alexandria database", "space_group": "Pnma", "cell": {"a": 6.391, "b": 3.394, "c": 7.497}, "sites": [["Ti", "4c", 0.0371, 0.25, 0.1743], ["Mn", "4c", 0.1362, 0.25, 0.5673], ["Si", "4c", 0.262, 0.25, 0.8711]]}}, "values": {"formation_energy_eV_per_atom": -0.654, "energy_above_hull_meV_per_atom": 13, "cohesive_energy_eV_per_atom": 4.85, "band_gap_eV": 0.0, "states_at_fermi_level_per_eV_per_atom": 0.21, "unenhanced_sommerfeld_coefficient_mJ_per_K2_per_mol_of_atoms": 0.5, "density_g_per_cm3": 5.12, "volume_Å3_per_atom": 14.15, "magnetic_order": "antiferromagnetic", "kind_of_order_is_decided_in_this_method": true, "net_moment_μB_per_formula_unit": 0.0, "dimensions_of_bonding": 3, "is_polar": false, "nearest_neighbours_Å": {"Mn–Si": 2.4, "Ti–Si": 2.6}, "neighbours": {"Ti": "5 Si (2 at 2.60, 2 at 2.66 and 1 at 2.70 Å), 6 Mn at 2.86 to 2.96 Å and 4 Ti (2 at 3.25 and 2 at 3.27 Å)", "Mn": "4 Si (2 at 2.40, 1 at 2.41 and 1 at 2.45 Å), 2 Mn at 2.73 Å and 6 Ti at 2.86 to 2.96 Å [distorted cuboctahedron]", "Si": "4 Mn (2 at 2.40, 1 at 2.41 and 1 at 2.45 Å) and 5 Ti (2 at 2.60, 2 at 2.66 and 1 at 2.70 Å)"}, "shortest_distances_of_other_pairs_Å": {"Si–Si": 3.56}, "lowest_mixture_of_other_formulas": [{"formula": "Mn3Si", "space_group": "I4/mmm", "share_of_atoms": 0.444, "formation_energy_eV_per_atom": -0.283, "structure_is_from": "our own calculations"}, {"formula": "Ti5Si3", "space_group": "P6_3/mcm", "share_of_atoms": 0.356, "formation_energy_eV_per_atom": -0.802, "structure_is_from": "the Materials Project"}, {"formula": "Ti5Si4", "space_group": "P4_12_12", "share_of_atoms": 0.2, "formation_energy_eV_per_atom": -0.819, "structure_is_from": "the Materials Project"}], "energy_above_that_mixture_meV_per_atom": -79}, "notes_on_the_results": {"notes": ["The states at the Fermi level are averaged over about 0.1 eV. Its bands overlap so little that this average may be what gives it most of them, so they and the Sommerfeld coefficient are only rough.", "The crystal lies 13 meV per atom above another structure of this formula, one built by analogy with a form of TiReSi, in space group P-62m. That structure has a formation energy of −0.667 eV per atom and 14.3 Å³ per atom, and is listed with 9 atoms in its primitive cell. On its own mesh of k-points, that structure's gap is zero in r²SCAN.", "It has no gap, as the valence and conduction bands overlap, by at least 0.15 eV."]}, "run_times": {"relaxation_and_ground_state": ["The learned potential PET-OMat, first guess at the structure, which DFT may not use (12 atoms): 7 s on 4 vCPUs (Intel Xeon).", "r²SCAN single point, 8 runs (12 atoms, spin-polarised): from 25 s (60 k-points) to 53 s (192 k-points, light settings) on 4 vCPUs (AMD EPYC), summing to 6.1 min.", "r²SCAN relaxation, 4 runs (spin-polarised): from 10 s (12 atoms, 250 k-points, 2 steps) to 41 s (24 atoms, 108 k-points, 7 steps) on 16 vCPUs (AMD EPYC), summing to 1.7 min.", "r²SCAN single point, 12 runs (12 atoms, light settings): from 12 s (200 k-points) to 30 s (168 k-points, spin-polarised) on 4 vCPUs (AMD EPYC), summing to 4.5 min.", "r²SCAN single point, 18 runs (spin-polarised): from 7 s (12 atoms, 168 k-points, light settings) to 22 s (24 atoms, 90 k-points, light settings) on 16 vCPUs, summing to 4.0 min.", "r²SCAN single point with band energies, 3 runs (12 atoms, 500 k-points, spin-polarised): from 19 s (bands at 14 k-points) to 68 s (bands at 717 k-points) on 16 vCPUs (AMD EPYC), summing to 2.1 min.", "Together these used 2.8 vCPU-hours."]}}